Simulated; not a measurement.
{"formula": "YAlO3", "space_group": "Pnma", "property": "the elastic constants, and the bulk, shear and Young's moduli", "method": {"name": "small strains, starting from the crystal as relaxed in vdW-DF3-opt2", "program": "VASP 6.6.1", "run_in": "vdW-DF3-opt2", "as_run": ["VASP strained the relaxed crystal, in vdW-DF3-opt2."], "in_general": "The cell is strained slightly along each independent direction, its atoms are relaxed, and the elastic constants are read from the stresses, in the ground state's own method and magnetic order. The moduli are Hill's means for a dense polycrystal at 0 K. They say how a perfect crystal gives at first, and nothing of when it yields or breaks. Our DFT code, VASP or ABINIT gives the forces and stresses, and our own scripts fit the constants to them. Outside our DFT code they also relax the atoms, and they correct VASP's stress for its cutoff."}, "notes": ["VASP strained the relaxed crystal, in vdW-DF3-opt2."], "values": {"bulk_modulus_in_GPa": 201, "shear_modulus_in_GPa": 118, "Young's_modulus_in_GPa": 297}, "structure": {"cell": {"a": 5.335, "b": 7.394, "c": 5.188}, "sites": [["Y", "4c", 0.0521, 0.25, 0.4876], ["Al", "4a", 0, 0, 0], ["O", "4c", 0.4772, 0.25, 0.586], ["O", "8d", 0.2062, 0.5453, 0.7055]], "relaxed_in": "vdW-DF3-opt2", "starting_structure": "a calculated one from the Materials Project"}, "notes_on_the_results": {"notes": ["Elastic constants in GPa (atoms relaxed under strains of about 1%, x along a and y in the plane of a and b): C₁₁ = 304, C₁₂ = 129, C₁₃ = 135, C₂₂ = 342, C₂₃ = 140, C₃₃ = 361, C₄₄ = 139, C₅₅ = 103, C₆₆ = 161.", "A polycrystal, by Hill's mean: bulk modulus 201 GPa, shear modulus 118 GPa, Young's modulus 297 GPa, Poisson's ratio 0.25."]}, "run_times": {"this_calculation": ["The learned potential PET-OMat, finite-difference Hessian to precondition DFT's relaxation, 7 runs (20 atoms): 9 to 12 s each on 4 vCPUs, summing to 72 s.", "VASP, vdW-DF3-opt2 relaxation in a fixed cell for the elastic constants, 7 runs (20 atoms, 96 k-points): from 3.4 min (3 steps) to 11 min (8 steps) on 32 vCPUs, summing to 57 min.", "Together these used 30 vCPU-hours."]}}